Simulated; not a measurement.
{"film": "hydrogenated amorphous silicon, with 10% H", "guest": "Pd", "method": "Plane-wave PAW DFT in our DFT code, at Γ, in fixed periodic cells with one added atom of the guest. Many starts were proposed by a learned potential, and r²SCAN found every structure here, with a cutoff of 330 eV, coarse grids and a held total spin. Energies are single points at those structures, with a free spin and the program's search for lower electronic states, in r²SCAN, r²SCAN+rVV10 and PBEsol at 570 eV, and in HSE06 and DD-PBE0 at 510 eV. (The cutoffs are smooth, and the program's warnings quote their upper ends, 10% higher.) Another method may prefer another site, spin or path than r²SCAN's. DD-PBE0 is PBE0 with 1/ε∞ of exact exchange, here 0.09. A full shell with a wide gap was tested for a magnetic state only in r²SCAN. There is no spin–orbit coupling, and no thermal or zero-point term. A cell's highest filled and lowest empty Kohn–Sham levels are given where they lie at the guest, shifted for its images, which can put them outside the gap.", "cells": "The film is modelled by 6 periodic cells, with no surface, which were chosen from 20 for a low energy, a wide gap and few dangling bonds. First learned NEP potentials quenched them from the melt at a median rate of about 20 K/ps and a chosen density, with springs against gas molecules, and the learned PET-MAD-S 1.6 annealed those. r²SCAN, in an earlier build of our DFT code, then aged each by keeping whichever of over 100 local disturbances lowered it, and r²SCAN+rVV10 relaxed it to zero stress. This record uses 3 of them.", "check_against_measurements": "We found no measured energy of solution or charge level to check these against. Ten ions' bonds in silica, two silicate glasses and As₂Se₃ were a mean of 3.7% from those in X-ray absorption, and mostly too long, which missed our mark of 3%. The measured ions have compensating charges nearby, which these lack, and six are in a glass of another composition.", "known_errors": "Cells scatter by a median 0.14 eV, and in 10 trials another seed's first search moved the stablest energy by a mean of 0.15 eV (each about 6% of a typical one), and at worst by 0.65 eV. In cells four times as large, 9 energies at charge +1 moved by a mean of 0.02 eV (about 1%), 16 at +2 by 0.10 eV (2%), and 10 at higher charges by 0.25 eV (5%), and at worst by 0.53 eV. About a tenth of charged sites have a potential that is centred away from the guest, and can be further off. VASP's r²SCAN, at the same structures, differed from 21 energies of solution by a mean of 0.04 eV (1.5%). A search twice as hard found a site over 0.1 eV lower for 16 of 81 charges, and ended that much higher for 3. Real films have rarer and deeper sites, and other defects, than a few small cells do, and their density may differ.", "film_alone": {"atoms_in_a_cell": {"H": 12, "Si": 108}, "density_g_per_cm3": 2.16, "r²SCAN_permittivity_at_Γ_as_a_median_of_three_cells": {"static": 11.52, "optical": 11.04}, "gap_at_Γ_eV": {"r²SCAN": 1.27, "r²SCAN+rVV10": 1.26, "PBEsol": 1.04, "HSE06": 1.65, "DD-PBE0": 1.51}}, "definitions": "An energy of solution is that of moving one atom from its own crystal (fcc Pd, relaxed in each semilocal method on a dense mesh), or from the vacuum, to the lowest site found in a cell. Any electrons go to or from the middle of that method's gap. A real contact sets another Fermi level, and each eV higher adds the charge × 1 eV, so a negative energy needn't mean that the metal dissolves. A charge is the whole cell's, and needn't be the guest's oxidation state. Its images are corrected by Kumagai and Oba's scheme. Charges from −1 to +2 were tried. A learned potential relaxed over 100 starts in a cell, in its voids and its bonds, and at each charge r²SCAN relaxed the lowest few and some others. In cell 2 r²SCAN also started from low sites found there for Pt. The guest replaces no atom, so a slow reaction with the film could end lower. A charge has values only if r²SCAN leaves no loose electron, hole or spin in the film in at least half of the cells, though the film's own bonds may take up or give a pair of electrons. A level under 0 or over the gap lies in a band. Two of the film's atoms count as bonded up to 0.33 Å over their covalent radii's sum, unless both are Si, Ge, B or P and they share two or more N, O or C neighbours. A bond is listed as broken or made only if their distance also changes by over 0.5 Å, and a metal's contacts with metals, Si or Ge aren't listed.", "stablest_charge_at_mid-gap": {"r²SCAN": "0", "r²SCAN+rVV10": "0", "PBEsol": "0", "HSE06": "0", "DD-PBE0": "0"}, "its_mean_energy_of_solution_eV": {"from_its_crystal": {"r²SCAN": -1.15, "r²SCAN+rVV10": -1.15, "PBEsol": -1.21}, "from_the_free_atom": {"r²SCAN": -5.24, "r²SCAN+rVV10": -5.59, "PBEsol": -5.65, "HSE06": -4.34, "DD-PBE0": -4.63}}, "references'_moments_μB": {"an_atom_of_its_crystal": {"r²SCAN": 0.4, "r²SCAN+rVV10": 0.4, "PBEsol": 0.2}}, "mean_charge_levels_over_the_valence_edge_eV": {"r²SCAN": {"+2/+1": 0.11, "+1/0": 0.13, "0/−1": 1.0}, "r²SCAN+rVV10": {"+2/+1": 0.11, "+1/0": 0.14, "0/−1": 0.98}, "PBEsol": {"+2/0": 0.13, "0/−1": 0.86}, "HSE06": {"+2/0": 0.29, "0/−1": 1.29}, "DD-PBE0": {"+2/0": 0.29, "0/−1": 1.14}}, "methods_agree_on": {"the_stablest_charge": true, "the_sign_from_its_crystal": true, "the_sign_from_the_free_atom": true}, "by_charge": {"−1": {"mean_from_its_crystal_eV": {"r²SCAN+rVV10": -0.8, "PBEsol": -0.87}, "mean_from_the_free_atom_eV": {"r²SCAN": -4.87, "r²SCAN+rVV10": -5.24, "PBEsol": -5.31, "HSE06": -3.87, "DD-PBE0": -4.25}, "r²SCAN_lowest_sites": {"cell 1": {"from_its_crystal_eV": -0.96, "charge_correction_in_that_eV": 0.1, "film's_bonds_changed": {"broken": {"Si–Si": 3}, "made": {"Si–Si": 1}}, "neighbours_Å": "Si 2.38, Si 2.38, Si 2.42, Si 2.62, Si 2.76, Si 2.89", "cell's_moment_μB": 1.0, "guest's_Hirshfeld_moment_μB": 0.11, "atoms_within_3.6_Å_of_the_guest_xyz": "Si -0.71 -2.23 -0.46; Si -0.77 0.71 -2.14; Si -1.42 0.10 1.97; Si 0.88 -0.19 2.46; Si 2.63 0.12 0.82; Si -0.76 2.67 -0.83; Si 2.74 -1.57 -0.85"}, "cell 2": {"from_its_crystal_eV": -1.21, "charge_correction_in_that_eV": 0.1, "film's_bonds_changed": {"broken": {"Si–Si": 5}, "made": {"Si–Si": 4}}, "neighbours_Å": "Si 2.36, Si 2.39, Si 2.48, Si 2.48, Si 2.49, Si 2.54", "cell's_moment_μB": 1.0, "guest's_Hirshfeld_moment_μB": 0.09, "atoms_within_3.6_Å_of_the_guest_xyz": "Si -2.32 0.45 0.04; Si 0.30 -2.35 -0.30; Si -0.61 0.05 -2.41; Si 0.96 2.17 0.74; Si -1.24 -0.57 2.08; Si 0.95 0.32 2.33; Si 1.33 2.64 -1.59"}, "cell 3": {"charge_correction_in_that_eV": 0.1, "film's_bonds_changed": "none", "neighbours_Å": "Si 2.37, Si 2.38, Si 2.44, Si 2.62, Si 2.73", "cell's_moment_μB": 1.0, "atoms_within_3.6_Å_of_the_guest_xyz": "Si -0.77 1.24 1.87; Si -0.19 2.30 -0.55; Si 0.98 -1.64 -1.52; Si 2.22 -1.30 0.53; Si -0.89 -0.50 -2.53; H -3.03 -0.84 -0.13; Si -0.39 1.79 -2.88; H -1.34 3.18 -0.18; Si -3.10 -0.33 -1.54; Si -1.32 -0.74 3.15"}}}, "0": {"mean_from_its_crystal_eV": {"r²SCAN": -1.15, "r²SCAN+rVV10": -1.15, "PBEsol": -1.21}, "mean_from_the_free_atom_eV": {"r²SCAN": -5.24, "r²SCAN+rVV10": -5.59, "PBEsol": -5.65, "HSE06": -4.34, "DD-PBE0": -4.63}, "r²SCAN_lowest_sites": {"cell 1": {"from_its_crystal_eV": -1.14, "film's_bonds_changed": {"broken": {"Si–Si": 2}}, "neighbours_Å": "Si 2.27, Si 2.37, Si 2.42, Si 2.42, Si 2.55", "cell's_moment_μB": 0, "atoms_within_3.6_Å_of_the_guest_xyz": "Si -0.05 -0.95 2.06; Si 0.03 1.66 1.69; Si 1.80 -0.77 -1.43; Si -2.37 -0.34 -0.35; Si -1.08 -0.78 -2.17; Si 0.38 -2.59 -1.91; Si -0.42 3.27 0.05; Si 0.61 2.80 -1.98"}, "cell 2": {"from_its_crystal_eV": -1.52, "film's_bonds_changed": {"broken": {"Si–Si": 5}, "made": {"Si–Si": 4}}, "neighbours_Å": "Si 2.38, Si 2.40, Si 2.46, Si 2.51, Si 2.53, Si 2.62", "cell's_moment_μB": 0, "atoms_within_3.6_Å_of_the_guest_xyz": "Si -2.35 0.38 0.12; Si 0.26 -2.36 -0.30; Si -0.58 -0.03 -2.39; Si -1.25 -0.56 2.10; Si 1.00 2.17 0.84; Si 0.96 0.35 2.42; Si 1.34 2.59 -1.51"}, "cell 3": {"film's_bonds_changed": "none", "neighbours_Å": "Si 2.38, Si 2.38, Si 2.45, Si 2.63, Si 2.74", "cell's_moment_μB": 0, "atoms_within_3.6_Å_of_the_guest_xyz": "Si -0.21 2.30 -0.54; Si -0.77 1.26 1.87; Si 0.95 -1.65 -1.54; Si 2.20 -1.36 0.49; Si -0.90 -0.50 -2.54; H -3.02 -0.83 -0.12; Si -0.40 1.80 -2.87; H -1.37 3.18 -0.18; Si -3.11 -0.32 -1.53; Si -1.32 -0.73 3.15"}}}, "+1": {"mean_from_its_crystal_eV": {"r²SCAN": -0.64, "r²SCAN+rVV10": -0.65, "PBEsol": -0.79}, "mean_from_the_free_atom_eV": {"r²SCAN": -4.74, "r²SCAN+rVV10": -5.09, "PBEsol": -5.23, "HSE06": -3.78, "DD-PBE0": -4.15}, "r²SCAN_lowest_sites": {"cell 1": {"from_its_crystal_eV": -0.7, "charge_correction_in_that_eV": 0.12, "film's_bonds_changed": {"broken": {"Si–Si": 2}, "made": {"Si–Si": 1}}, "neighbours_Å": "Si 2.37, Si 2.39, Si 2.42, Si 2.59, Si 2.69, Si 3.08", "cell's_moment_μB": 1.0, "guest's_Hirshfeld_moment_μB": 0.09, "atoms_within_3.6_Å_of_the_guest_xyz": "Si -0.83 -2.18 -0.44; Si -0.87 0.82 -2.07; Si -1.49 0.21 1.89; Si 0.79 -0.08 2.46; Si 2.55 0.26 0.82; Si 2.58 -1.43 -0.87; Si -0.87 2.85 -0.91; Si 1.19 -3.31 -0.56"}, "cell 2": {"from_its_crystal_eV": -1.07, "charge_correction_in_that_eV": 0.12, "film's_bonds_changed": {"broken": {"Si–Si": 5}, "made": {"Si–Si": 4}}, "neighbours_Å": "Si 2.38, Si 2.41, Si 2.50, Si 2.51, Si 2.56, Si 2.62", "cell's_moment_μB": 1.0, "guest's_Hirshfeld_moment_μB": 0.17, "atoms_within_3.6_Å_of_the_guest_xyz": "Si -2.34 0.40 0.01; Si 0.18 -2.39 -0.28; Si -1.27 -0.54 2.09; Si -0.67 0.06 -2.42; Si 0.96 2.23 0.83; Si 0.92 0.41 2.42; Si 1.30 2.66 -1.53; Si 1.46 -0.44 -3.22"}, "cell 3": {"from_its_crystal_eV": -0.15, "charge_correction_in_that_eV": 0.1, "film's_bonds_changed": "none", "neighbours_Å": "Si 2.38, Si 2.39, Si 2.43, Si 2.62, Si 2.74", "cell's_moment_μB": 1.0, "guest's_Hirshfeld_moment_μB": 0.01, "atoms_within_3.6_Å_of_the_guest_xyz": "Si -0.18 2.31 -0.54; Si -0.75 1.27 1.87; Si 0.97 -1.62 -1.53; Si 2.21 -1.32 0.51; Si -0.89 -0.49 -2.54; H -3.00 -0.83 -0.11; Si -0.38 1.80 -2.88; Si -3.09 -0.32 -1.51; H -1.34 3.19 -0.18; Si -1.30 -0.72 3.15"}}}, "+2": {"mean_from_its_crystal_eV": {"r²SCAN": -0.12, "r²SCAN+rVV10": -0.13, "PBEsol": -0.43}, "mean_from_the_free_atom_eV": {"r²SCAN": -4.21, "r²SCAN+rVV10": -4.58, "PBEsol": -4.88, "HSE06": -3.27, "DD-PBE0": -3.69}, "r²SCAN_lowest_sites": {"cell 1": {"from_its_crystal_eV": -0.17, "charge_correction_in_that_eV": 0.46, "film's_bonds_changed": {"broken": {"Si–Si": 2}, "made": {"Si–Si": 1}}, "neighbours_Å": "Si 2.38, Si 2.40, Si 2.43, Si 2.60, Si 2.70, Si 3.01", "cell's_moment_μB": 0, "atoms_within_3.6_Å_of_the_guest_xyz": "Si -0.86 -2.18 -0.42; Si -0.90 0.93 -2.02; Si -1.52 0.26 1.89; Si 0.76 -0.06 2.48; Si 2.53 0.32 0.87; Si 2.53 -1.40 -0.83; Si -0.90 2.94 -0.88; Si 1.16 -3.30 -0.53"}, "cell 2": {"from_its_crystal_eV": -0.33, "charge_correction_in_that_eV": 0.46, "film's_bonds_changed": {"broken": {"Si–Si": 5}, "made": {"Si–Si": 4}}, "neighbours_Å": "Si 2.36, Si 2.43, Si 2.50, Si 2.56, Si 2.58, Si 2.62", "cell's_moment_μB": 0, "atoms_within_3.6_Å_of_the_guest_xyz": "Si -2.32 0.39 -0.10; Si 0.10 -2.41 -0.25; Si -1.29 -0.52 2.07; Si -0.76 0.14 -2.44; Si 0.92 2.27 0.81; Si 0.90 0.45 2.42; Si 1.26 2.73 -1.54; Si 1.41 -0.37 -3.18"}, "cell 3": {"from_its_crystal_eV": 0.15, "charge_correction_in_that_eV": 0.48, "film's_bonds_changed": {"broken": {"Si–Si": 1}, "made": {"Si–Si": 2}}, "neighbours_Å": "Si 2.31, Si 2.44, Si 2.49, Si 2.49, Si 2.72, Si 2.81, Si 3.00", "cell's_moment_μB": 0, "atoms_within_3.6_Å_of_the_guest_xyz": "Si 0.39 0.41 2.24; Si -0.20 -2.41 -0.34; Si 2.07 -1.38 0.09; Si -1.28 1.39 -1.62; Si 0.63 0.27 -2.64; Si -2.80 0.26 -0.05; Si 0.55 2.66 1.29; Si 2.66 0.08 -1.65; Si 0.13 -2.02 -2.66; Si -2.80 -1.20 1.82; Si -1.20 3.33 -0.30"}}}}, "doubts": ["Some of these results are doubtful; see the notes after them."], "notes_on_the_results": {"doubts": ["At charge −1 in cell 3, in r²SCAN, r²SCAN+rVV10, PBEsol, HSE06 and DD-PBE0, an electron lies in the film, away from the guest.", "At charge −1 in cell 3, the program questions the state or energy in HSE06 and DD-PBE0 (gap_may_close).", "At charge −1 in cell 3, the film ends 1.04 eV lower in r²SCAN once the guest is taken out again, and that gain isn't counted.", "At charge 0 in cell 3, the film ends 1.05 eV lower in r²SCAN once the guest is taken out again, and that gain isn't counted.", "At charge +1 in cell 1, the program questions the state or energy in HSE06 and DD-PBE0 (gap_may_close).", "At charge +1 in cell 3, in r²SCAN, r²SCAN+rVV10, PBEsol, HSE06 and DD-PBE0, a hole lies in the film, or in a new bond between its anions.", "At charge +1 in cell 3, the program questions the state or energy in DD-PBE0 (gap_may_close).", "At charge +1 in cell 3, the film ends 1.05 eV lower in r²SCAN once the guest is taken out again, and that gain isn't counted.", "At charge +2 in cell 3, a site that was lower only by the film's own settling was passed over."]}, "run_times": ["the guest's starting places, by geometry alone, 3 runs: 9 to 23 s each on 4 vCPUs (AMD EPYC 9755).", "relaxations with a learned potential, and not DFT, 24 runs (121 atoms): 3 to 17 s each on one shared H100.", "relaxations at each charge, in r²SCAN at the searches' cutoff, in our DFT code, 3 runs (121 atoms): 197 to 231 s each on one H100.", "single points in r²SCAN, then r²SCAN+rVV10, then PBEsol, with the search for lower states, in our DFT code, 15 runs (120 to 121 atoms): 88 to 504 s each on 8 vCPUs (AMD EPYC, AMD EPYC 9755).", "single points in HSE06, then DD-PBE0, with the search for lower states, in our DFT code, 3 runs (120 atoms): 24 to 35 s each on one H200.", "relaxations of the film with the guest taken out, in r²SCAN at the searches' cutoff, in our DFT code, 10 runs (120 atoms): 644 to 3,141 s each on 4 vCPUs (AMD EPYC 9755).", "single points in r²SCAN, with the search for lower states, in our DFT code, 9 runs (120 atoms): 66 to 464 s each on 8 vCPUs (AMD EPYC 9755).", "single points in HSE06, then DD-PBE0, with the search for lower states, in our DFT code, 12 runs (121 atoms): 27 to 41 s each on one H100.", "relaxations at each charge, in r²SCAN at the searches' cutoff, in our DFT code, 5 runs (121 atoms): 200 to 2,386 s each on 4 vCPUs (AMD EPYC 9755).", "the free atom in r²SCAN, in our DFT code (1 atoms): 465 s on 8 vCPUs (AMD EPYC).", "the free atom in r²SCAN+rVV10, in our DFT code (1 atoms): 400 s on 8 vCPUs (AMD EPYC).", "the free atom in PBEsol, in our DFT code (1 atoms): 123 s on 8 vCPUs (AMD EPYC).", "the free atom in HSE06, in our DFT code (1 atoms): 120 s on 8 vCPUs (AMD EPYC).", "the free atom in DD-PBE0, in our DFT code (1 atoms): 136 s on 8 vCPUs (AMD EPYC 9755).", "the guest's own crystal, relaxed in r²SCAN, in our DFT code (1 atoms): 10 s on 8 vCPUs (AMD EPYC).", "the guest's own crystal, relaxed in r²SCAN+rVV10, in our DFT code (1 atoms): 13 s on 8 vCPUs (AMD EPYC).", "the guest's own crystal, relaxed in PBEsol, in our DFT code (1 atoms): 11 s on 8 vCPUs (AMD EPYC)."]}